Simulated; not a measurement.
{"material": "amorphous Si₅₅N₄₅ at 2.652 g/cm³", "family": "covalent amorphous films", "design": {"base": "Si", "second": "N", "second_percent": 45, "third": null, "third_percent": 0, "fourth": null, "fourth_percent": 0, "packing": 94}, "nominal_atomic_percent": {"N": 45.0, "Si": 55.0}, "method": "One cell of this glass, which learned potentials quenched from the melt and DFT then relaxed. One cell's values scatter about the glass's. Springs hindered gas molecules from forming while it was hot, and where there is Si they also hinder any O from bonding to C or H. The density is an input. So fast a quench leaves far more dangling bonds than a real film has, and the composition may really crystallise or unmix. VASP then calculated the cells in r²SCAN+rVV10 at one k-point, without spin. A cell counts as relaxed if no force is over 0.15 eV/Å. A learned potential proposes how the ions follow a strain or a field, and directions in which it slides are pinned. That can leave one cell's modulus a fifth too high. The moduli are Voigt's averages, an upper bound. Neighbours are counted within 0.4 Å of the sum of their covalent radii but not across four-membered rings, and their means are over the atoms other than hydrogen. The mean bond length averages each kind of bond's median, and leaves out bonds to hydrogen. The formation energy is from the elements' crystals and molecules, whose runs had their own cutoff and k-meshes, with no correction. The electrons' responses are plain r²SCAN's. The spectrum is of independent electrons on a finer mesh, with the empty bands raised by HSE06's shift. The index is at 633 nm, from ε∞ in a finite field, with that spectrum's dispersion. A defect's absorption can pull a cell's index below √ε∞.", "check_against_measurements": {"summary": "Against measurements on deposited films, at their measured densities, this method's mean error, and its root-mean-square error in a change, were: Young's modulus 15% high and 31% (9 cases, and 4 with no value); index 31% high and 76% (10 cases, and 7 with no value); dielectric constant κ 4% low and 23% (13 cases, and 1 with no value). Over amorphous materials of all sorts, they were 1% high and 2% for 50 bond lengths, and 1% high and 13% for 53 coordination numbers. The index did no better than predicting no change. No formation energy or thermal conductivity was compared.", "properties": {"Young's modulus": {"bar": "missed, with an error in a change of 31%, against a bar of 22% and 143% for predicting no change", "least_change_taken_as_resolved": "37%"}, "dielectric constant κ": {"bar": "missed, with an error in a change of 23%, against a bar of 15% and 40% for predicting no change", "least_change_taken_as_resolved": "27%"}, "mean bond length": {"bar": "missed, with an error in a change of 2.7% among films, against a bar of 2% and 22% for predicting no change", "least_change_taken_as_resolved": "4%"}, "mean coordination number": {"bar": "missed, with an error in a change of 13% (15% among films), against a bar of 10% and 69% for predicting no change", "least_change_taken_as_resolved": "17%"}}, "failed": {"refractive index": "an error in a change of 76%, against a bar of 3.5% and 18% for predicting no change"}}, "atoms_in_the_cell": {"N": 44, "Si": 54}, "density_g_per_cm3": 2.652, "youngs_modulus_gpa": 197.215, "mean_coordination": 3.49, "mean_bond_length_angstrom": 1.903, "formation_energy_ev_per_atom": -0.737, "pressure_gpa": -5.44, "bulk_modulus_gpa": 115.495, "shear_modulus_gpa": 81.132, "hse06_gap_between_levels_at_gamma_ev": 1.229, "failures": ["It gave no response to a field. Its Born charges missed their sum rule by over 0.1 e an atom, as a stalled run's can, and it is left out."], "structure_from_the_learned_potential": {"cubic_cell_side_angstrom": 11.012, "positions_angstrom": {"N": [[7.705, 5.15, 6.373], [9.502, 10.117, 0.087], [10.226, 2.789, 8.582], [9.325, 6.941, 3.101], [5.436, 4.656, 2.127], [7.93, 10.772, 2.383], [5.496, 4.132, 7.56], [9.068, 7.525, 5.975], [9.932, 1.267, 3.312], [1.525, 1.973, 7.196], [1.346, 6.1, 9.497], [3.181, 3.794, 8.721], [0.267, 0.44, 9.575], [10.144, 3.996, 2.463], [7.643, 2.405, 7.133], [7.472, 0.153, 5.405], [8.886, 8.493, 8.777], [4.141, 6.66, 8.585], [5.509, 0.028, 3.374], [10.345, 4.582, 10.615], [7.161, 8.663, 4.184], [7.108, 2.226, 2.372], [5.822, 0.637, 0.056], [6.069, 0.262, 8.009], [5.417, 4.635, 10.278], [10.134, 5.63, 7.861], [5.27, 4.397, 4.903], [3.554, 6.233, 0.759], [0.998, 0.298, 4.823], [10.15, 7.338, 0.172], [10.198, 5.24, 5.049], [2.33, 8.841, 9.85], [9.435, 1.888, 0.675], [7.949, 4.449, 9.073], [5.179, 1.736, 5.805], [8.481, 0.785, 9.205], [9.696, 9.711, 4.432], [2.612, 9.351, 3.655], [9.979, 0.972, 6.535], [7.713, 4.774, 3.652], [7.903, 4.334, 0.847], [1.449, 4.749, 6.761], [0.586, 2.979, 4.787], [1.598, 7.468, 7.476]], "Si": [[2.528, 7.33, 8.978], [0.894, 9.794, 9.183], [2.371, 10.26, 5.161], [2.519, 3.445, 7.142], [10.821, 10.773, 3.649], [2.528, 3.425, 0.889], [8.765, 9.637, 1.498], [8.864, 8.151, 4.365], [9.072, 10.627, 5.876], [7.17, 8.647, 9.332], [5.268, 7.978, 7.814], [4.302, 4.364, 3.473], [3.745, 2.181, 2.809], [7.098, 5.031, 10.484], [9.503, 8.787, 7.139], [4.442, 7.696, 1.236], [1.712, 1.531, 1.953], [2.751, 2.514, 9.853], [3.085, 9.462, 0.295], [9.723, 0.679, 10.414], [0.787, 1.906, 8.795], [6.583, 1.129, 6.571], [6.698, 5.367, 4.958], [4.545, 10.354, 8.207], [4.354, 0.748, 4.571], [1.715, 10.068, 2.255], [0.04, 2.608, 3.179], [9.381, 5.215, 3.533], [4.536, 4.884, 8.784], [3.731, 7.933, 3.6], [0.492, 1.587, 5.863], [9.515, 3.673, 0.82], [5.851, 7.68, 4.98], [7.188, 4.022, 7.566], [4.688, 3.381, 6.177], [7.006, 3.974, 2.286], [6.895, 0.049, 9.546], [9.063, 1.731, 7.844], [8.605, 1.364, 2.194], [0.302, 6.026, 10.886], [5.727, 1.154, 1.884], [10.037, 8.717, 10.074], [4.464, 4.748, 0.699], [0.807, 4.658, 5.162], [0.828, 5.96, 7.832], [6.812, 7.306, 0.282], [8.94, 7.428, 1.468], [6.999, 10.386, 3.899], [4.166, 0.373, 10.372], [9.264, 5.868, 6.37], [1.984, 5.671, 1.446], [2.441, 5.84, 3.717], [0.996, 9.041, 6.979], [9.693, 4.382, 9.024]]}}, "structure_relaxed_by_dft": {"cubic_cell_side_angstrom": 11.012, "positions_angstrom": {"N": [[7.71, 5.132, 6.36], [9.52, 10.111, 0.111], [10.229, 2.792, 8.59], [9.309, 6.94, 3.101], [5.419, 4.618, 2.127], [7.939, 10.765, 2.398], [5.493, 4.128, 7.55], [9.077, 7.522, 5.99], [9.945, 1.263, 3.317], [1.506, 2.002, 7.175], [1.336, 6.119, 9.495], [3.17, 3.812, 8.683], [0.272, 0.436, 9.559], [10.125, 3.986, 2.456], [7.638, 2.393, 7.167], [7.479, 0.155, 5.423], [8.895, 8.5, 8.789], [4.154, 6.678, 8.602], [5.521, 0.009, 3.386], [10.328, 4.595, 10.619], [7.17, 8.661, 4.219], [7.098, 2.215, 2.377], [5.826, 0.657, 0.069], [6.071, 0.241, 8.021], [5.406, 4.598, 10.27], [10.145, 5.621, 7.85], [5.258, 4.375, 4.892], [3.554, 6.217, 0.724], [1.0, 0.296, 4.828], [10.145, 7.349, 0.177], [10.2, 5.255, 5.036], [2.301, 8.849, 9.871], [9.437, 1.882, 0.688], [7.95, 4.46, 9.067], [5.182, 1.717, 5.824], [8.49, 0.784, 9.231], [9.693, 9.716, 4.448], [2.646, 9.383, 3.643], [9.971, 0.973, 6.538], [7.704, 4.763, 3.648], [7.888, 4.312, 0.842], [1.471, 4.783, 6.728], [0.567, 2.991, 4.777], [1.614, 7.489, 7.478]], "Si": [[2.535, 7.342, 9.002], [0.899, 9.797, 9.171], [2.407, 10.288, 5.192], [2.52, 3.458, 7.107], [10.839, 10.756, 3.648], [2.497, 3.435, 0.832], [8.824, 9.648, 1.545], [8.865, 8.148, 4.384], [9.069, 10.619, 5.894], [7.158, 8.664, 9.311], [5.256, 8.033, 7.888], [4.279, 4.342, 3.461], [3.712, 2.142, 2.899], [7.089, 5.028, 10.48], [9.529, 8.773, 7.16], [4.453, 7.67, 1.208], [1.733, 1.544, 1.945], [2.752, 2.546, 9.828], [3.148, 9.478, 0.261], [9.735, 0.676, 10.427], [0.791, 1.922, 8.783], [6.577, 1.111, 6.606], [6.684, 5.366, 4.951], [4.437, 10.403, 8.136], [4.363, 0.724, 4.59], [1.741, 10.066, 2.241], [0.053, 2.607, 3.163], [9.37, 5.208, 3.527], [4.538, 4.894, 8.775], [3.75, 7.954, 3.571], [0.475, 1.596, 5.848], [9.502, 3.666, 0.815], [5.851, 7.687, 5.023], [7.188, 4.015, 7.561], [4.692, 3.362, 6.175], [6.997, 3.956, 2.287], [6.892, 0.037, 9.55], [9.062, 1.725, 7.866], [8.604, 1.362, 2.217], [0.301, 6.029, 10.891], [5.712, 1.144, 1.888], [10.049, 8.725, 10.078], [4.452, 4.708, 0.695], [0.808, 4.672, 5.137], [0.841, 5.975, 7.822], [6.816, 7.287, 0.241], [8.898, 7.42, 1.463], [7.004, 10.381, 3.925], [4.182, 0.388, 10.349], [9.264, 5.862, 6.369], [1.992, 5.659, 1.416], [2.443, 5.843, 3.691], [1.02, 9.054, 6.973], [9.693, 4.389, 9.021]]}}, "run_times": ["melt and quenches on learned NEPs in LAMMPS, and an anneal on PET-MAD-S 1.6, 6 runs (98 to 102 atoms): 5,178 to 5,794 s each on 4 vCPUs (AMD EPYC).", "r²SCAN+rVV10 relaxation in VASP, 6 runs (98 to 102 atoms): 382 to 830 s each on 16 vCPUs (AMD EPYC, Intel Xeon).", "r²SCAN response to a field in VASP, 3 runs (98 to 102 atoms): 2,168 to 5,906 s each on 16 vCPUs (AMD EPYC).", "r²SCAN+rVV10 force constants in VASP, 2 runs (98 to 102 atoms): 495 to 640 s each on 16 vCPUs (AMD EPYC).", "r²SCAN+rVV10 elastic constants in VASP, 6 runs (98 to 102 atoms): 745 to 1,150 s each on 16 vCPUs (AMD EPYC, Intel Xeon).", "HSE06 levels in VASP, 4 runs (98 to 102 atoms): 77 to 138 s each on 16 vCPUs (AMD EPYC, Intel Xeon).", "r²SCAN optical spectrum in VASP, 4 runs (98 to 102 atoms): 387 to 855 s each on 16 vCPUs (AMD EPYC).", "r²SCAN response to a field in VASP, with no result: 110 s on 16 vCPUs (AMD EPYC).", "r²SCAN response to a field in VASP (again, by damped steps, as the Born charges had missed their sum rule), with no result: 4,696 s on 16 vCPUs (AMD EPYC).", "r²SCAN response to a field in VASP (again, by damped steps, as the Born charges had missed their sum rule) (102 atoms): 3,271 s on 16 vCPUs (AMD EPYC)."]}